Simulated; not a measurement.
{"formula": "CuAl", "space_group": "Pmma", "property": "shifts of the vibrations at Γ with pressure", "method": {"name": "harmonic modes at Γ, from force constants by perturbation theory in r²SCAN, in cells with 2% less and more volume, with the shape and atoms relaxed", "program": "The DFT code, with our own scripts for the modes and their slopes", "known_error": "In our only test on a metal, Sb, the slope was nearly twice the measured one, while in 14 insulators without moments, half of 62 measured slopes, all under 10 cm⁻¹ per GPa, were met within 0.4."}, "notes": ["A Grüneisen parameter is −d ln ν/d ln V, and a slope is that times the frequency over the bulk modulus, both at zero pressure and 0 K.", "In our tests, two codes' Grüneisen parameters differed by up to 0.15 for lines above 170 cm⁻¹, and mostly by up to 0.4 for those from 90 to 150, and none under 90 was compared. For a line near 90 cm⁻¹ that pressure softens fast, they were −5.9 and −4.4.", "In our tests on 20 non-magnetic metals in r²SCAN, 1.5 times the k-points along each axis changed the highest line's Grüneisen parameter by 3% or less in 18, and by 10 and 14% in the other two.", "The k-points can move a metal's low modes far: in our tests a denser mesh raised one by half in one metal, and made a large imaginary one real in another."], "caution": "Some of these results are doubtful; see the notes after them.", "structure": {"cell": {"a": 4.291, "b": 2.718, "c": 4.456}, "sites": [["Cu", "2e", 0.25, 0, 0.1839], ["Al", "2f", 0.25, 0.5, 0.6958]], "relaxed_in": "r²SCAN", "starting_structure": "a calculated one from the Alexandria database"}, "values": {"highest_mode_slope_cm-1_per_GPa": 5.5, "highest_mode_gruneisen_parameter": 2.21, "least_gruneisen_parameter_of_modes_from_50_cm-1": 1.57, "modes": [{"frequency_cm-1": 112, "symmetry": "B2g", "allowed_in": "Raman", "gruneisen_parameter": 2.8, "slope_cm-1_per_GPa": 2.4, "kinetic_energy_and_motion": "Cu 84%, Al 16%"}, {"frequency_cm-1": 129, "symmetry": "Ag", "allowed_in": "Raman", "gruneisen_parameter": 1.7, "slope_cm-1_per_GPa": 1.6, "kinetic_energy_and_motion": "Cu 87%"}, {"frequency_cm-1": 137, "symmetry": "B3g", "allowed_in": "Raman", "gruneisen_parameter": 1.9, "slope_cm-1_per_GPa": 1.9, "kinetic_energy_and_motion": "Cu 100%"}, {"frequency_cm-1": 205, "symmetry": "B3g", "allowed_in": "Raman", "gruneisen_parameter": 1.57, "slope_cm-1_per_GPa": 2.4, "kinetic_energy_and_motion": "Al 100%"}, {"frequency_cm-1": 228, "symmetry": "B2u", "allowed_in": "infrared", "gruneisen_parameter": 2.09, "slope_cm-1_per_GPa": 3.6, "kinetic_energy_and_motion": "Al 70%, Cu 30%"}, {"frequency_cm-1": 242, "symmetry": "B3u", "allowed_in": "infrared", "gruneisen_parameter": 2.54, "slope_cm-1_per_GPa": 4.7, "kinetic_energy_and_motion": "Al 70%, Cu 30%"}, {"frequency_cm-1": 260, "symmetry": "B1u", "allowed_in": "infrared", "gruneisen_parameter": 1.95, "slope_cm-1_per_GPa": 3.8, "kinetic_energy_and_motion": "Al 70%, Cu 30%"}, {"frequency_cm-1": 318, "symmetry": "Ag", "allowed_in": "Raman", "gruneisen_parameter": 1.85, "slope_cm-1_per_GPa": 4.5, "kinetic_energy_and_motion": "Al 87%"}, {"frequency_cm-1": 328, "symmetry": "B2g", "allowed_in": "Raman", "gruneisen_parameter": 2.21, "slope_cm-1_per_GPa": 5.5, "kinetic_energy_and_motion": "Al 84%, Cu 16%"}], "bulk_modulus_GPa": 132, "percent_change_of_axes_for_1_percent_of_volume": {"a": 0.41, "b": 0.24, "c": 0.35}}, "ground_state": {"method": "r²SCAN", "program": "dft", "energy_above_hull_meV_per_atom": 36, "magnetic_order": "none"}, "notes_on_the_results": {"notes": ["If it's really a metal, free electrons largely hide the infrared lines.", "A separate calculation of its harmonic spectrum, by frozen waves, found no imaginary mode at its own wavevectors.", "The remaining notes are on the crystal's structure and ground state.", "The crystal lies 36 meV per atom above another structure of this formula, a measured one (COD 9017528) in space group C2/m."]}, "run_times": {"this_property": ["r²SCAN relaxation in a fixed cell, 8 runs (4 atoms, 3,960 k-points): from 5 s (1 step) to 43 s (4 steps) on 16 vCPUs, summing to 2.0 min.", "r²SCAN DFPT Γ-point phonons with their ground state, 3 runs (4 atoms, 3,740 k-points): 3.0 to 4.9 min each on 16 vCPUs, summing to 12 min.", "Together these used 3.6 vCPU-hours."]}}